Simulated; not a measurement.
{"formula": "CaZn4Al2", "space_group": "I4/mmm", "property": "relaxed structure and formation energy", "method": {"name": "r²SCAN", "program": "dft", "known_error": "On alloys and other crystals with few anions or none in our tests, it missed measured formation enthalpies by 0.05 eV per atom and volumes by 1.5% on average. Its competing phases and elements may have used any of our builds. Put on one zero, their energies agreed within 0.13 meV per atom in nine of ten, but about one magnetic run in fifty ended in another state."}, "notes": ["A learned potential took the relaxation's first steps, and DFT finished it. No distortion of lower symmetry was looked for, except any that an order of spins or orbitals brings, so the crystal may be unstable against one.", "The hull is built from a list of measured and predicted phases of these elements, in the same method. Most of those were relaxed by a learned potential and then loosely by DFT, which in a few left the potential's cell as it was.", "The states at the Fermi level are averaged over about 0.1 eV.", "The formation energy is relative to fcc Ca, hcp Zn and fcc Al.", "Our list of phases has no other structure of this formula, so none was compared."], "values": {"formation_energy_eV_per_atom": -0.155, "energy_above_hull_meV_per_atom": 113, "cohesive_energy_eV_per_atom": 2.32, "band_gap_eV": 0.0, "states_at_fermi_level_per_eV_per_atom": 0.37, "unenhanced_sommerfeld_coefficient_mJ_per_K2_per_mol_of_atoms": 0.88, "density_g_per_cm3": 4.95, "volume_Å3_per_atom": 17.02, "magnetic_order": "none", "dimensions_of_bonding": 3, "is_polar": false, "nearest_neighbours_Å": {"Al–Al": 2.6, "Zn–Zn": 2.61, "Ca–Zn": 2.95}, "neighbours": {"Ca": "12 Zn (4 at 2.95 and 8 at 3.19 Å)", "Zn": "4 Zn (2 at 2.61 and 2 at 2.82 Å), 4 Al at 2.78 Å and 3 Ca (1 at 2.95 and 2 at 3.19 Å)", "Al": "2 Al at 2.60 Å and 8 Zn at 2.78 Å"}, "shortest_distances_of_other_pairs_Å": {"Ca–Al": 3.63}, "lowest_mixture_of_other_formulas": [{"formula": "CaZn2Al2", "space_group": "I4/mmm", "share_of_atoms": 0.581, "formation_energy_eV_per_atom": -0.338, "structure_is_from": "the Materials Project"}, {"formula": "Ca4Zn51", "space_group": "R-3", "share_of_atoms": 0.365, "formation_energy_eV_per_atom": -0.196, "structure_is_from": "the Materials Project"}, {"formula": "Al", "share_of_atoms": 0.053}], "energy_above_that_mixture_meV_per_atom": 113}, "structure": {"cell": {"a": 6.771, "c": 5.198}, "sites": [["Ca", "2a", 0, 0, 0], ["Zn", "8h", 0.3076, 0.3076, 0], ["Al", "4d", 0, 0.5, 0.25]], "relaxed_in": "r²SCAN", "before_relaxation": {"source": "a calculated one from the Alexandria database", "space_group": "I4/mmm", "cell": {"a": 6.919, "c": 5.207}, "sites": [["Ca", "2a", 0, 0, 0], ["Zn", "8h", 0.3084, 0.3084, 0], ["Al", "4d", 0, 0.5, 0.25]]}}, "notes_on_the_results": {"notes": ["No lower state came from starting with parallel spins."]}, "run_times": {"relaxation_and_ground_state": ["The learned potential PET-MAD, first guess at the structure, which DFT may not use (7 atoms): 9 s on 4 vCPUs (Intel Xeon).", "r²SCAN single point, 5 runs (7 atoms): from 11 s (96 k-points, spin-polarised) to 19 s (720 k-points) on 4 vCPUs (Intel Xeon), summing to 71 s.", "r²SCAN relaxation (7 atoms, 7×7×7 k-mesh, 5 steps): 19 s on 4 vCPUs (Intel Xeon).", "r²SCAN single point with band energies (7 atoms, 360 k-points, bands at 216 k-points): 29 s on 4 vCPUs (Intel Xeon).", "Together these used 8.5 vCPU-minutes."]}}